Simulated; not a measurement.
{"film": "amorphous In–Zn oxide (In:Zn = 1:2)", "defect": "an oxygen vacancy", "series": "Oxygen vacancies in amorphous In–Zn oxide (In:Zn = 1:2), from site to site", "method": "Plane-wave PAW DFT in our DFT code, at the one k-point (¼, ¼, ¼) and at the film's own fixed lattice. r²SCAN found the structures, with the middle of a smooth cutoff at 330 eV in the searches and then at 540 eV. HSE06, DD-PBE0 and HISS are single points at those structures, at 510 eV. DD-PBE0 has 1/ε∞ = 0.249 of exact exchange, by the film's calculated ε∞, and HISS is a double range-separated hybrid. An even number of electrons was relaxed without spin, and then tested for a lower magnetic state in r²SCAN, but in the hybrids only at saddles with a narrow gap. \"HSE06, relaxed\" is no single point, but has each structure converged again in HSE06. At each charge DFT relaxed starting structures about the site, and for a full shell that stayed there a learned potential proposed more. The lowest form at the site was taken, which needn't be the lowest in the cell. Where hops were searched, it then settled, step by step, into any lower minimum that it reaches with its electrons kept, either over less than 0.2 eV or, if that minimum is no hop away, by a way no higher than its lowest hop. Values are for the settled form unless they say otherwise. A vacancy lies at that O site of the perfect film which is left over when all O are matched to those by the least movement, so it can move while trapped electrons stay on some of the same metals. An ionised one often settles at another site, and its main level then includes that move. Annealing, which wasn't done, would let an ionised one find lower sites and the glass close up further about it, and so raise its levels. A formation energy has the Fermi level at the conduction edge, counts O from ½O₂ and H from ½H₂ at rest, and has Kumagai and Oba's correction for a charge's images. A level (q/q′) is the Fermi level at which those charges tie. Levels are counted from the same method's conduction edge in the perfect cell, with its atoms at rest, so a negative one is in the gap and a positive one in the band. That edge is at Γ, from a 2×2×2 mesh. Electrons that spread over more than a quarter of the atoms are the band's, and give no value. Atoms' shares and charges, lengths and harmonic wavenumbers are r²SCAN's. A free energy adds the ideal gas and three modes for each atom that comes or goes, and no other change in the film's vibrations or edges. To see whether the glass itself had relaxed, each full shell's form was undone, with any missing O put back in the best of up to 25 holes. A form one hop away wasn't, and may include such a gain. It's the end of one of the lowest few hops, and others may end lower. In, Ga and Zn count as bonded to O within 2.65, 2.35 and 2.5 Å, and to H within 2.45, 2.2 and 2.25. A bond to O is broken or made if it passes that by 0.15 Å on both sides. Coordinates are in Å from the O, the vacant site, the H or the middle of two H.", "film's_making": "The film is modelled by 7 cubic, periodic and stoichiometric cells of 156 atoms, with no surface and no hydrogen of their own. A learned potential cooled each from a melt, at 10 K/ps from 1,900 to 700 K, at no pressure. 1 more of this film's cells was dropped for beginning to crystallise. r²SCAN relaxed the cells to zero pressure, though a cube keeps a shear stress of about 1 GPa, and aged them: it put a vacancy (neutral, and +2) or a proton at each O, or a hydride beside each metal atom, relaxed, undid that and relaxed again, and kept any form that was over 0.04 eV lower with no O–O or metal–metal bond. A wider search can still find lower ones. A sputtered or ALD film isn't made so, and its structure may differ.", "known_errors": "At 34 sites r²SCAN's search was repeated with twice the effort and another seed. Of their 60 forms, 49 kept their energy within 0.05 eV. Seven came out lower, by up to 0.4 eV (about 30% of r²SCAN's gap), and four higher, by up to 0.75. Forms in five compositions were relaxed again in cells eight times as large, in r²SCAN at the lower cutoff and with no new search. Some bare vacancies then gave their electrons to the band, and fell by 0.4 to 1.5 eV (30% of r²SCAN's gap or more), so the small cell can hold forms that a film wouldn't. They were all three neutral ones whose filled level lay within 0.3 eV of the conduction edge, three of 13 from there to 0.7, and seven of nine at +1 within 0.6, but none of 13 deeper forms. With electrons kept at the defect, 39 levels moved by 0.05 eV (root mean square; 4% of that gap), and 81 formation energies by 0.06, but 20 others, in which more than five atoms move over 0.5 Å, by 0.18 (15%). At the same structures, 16 r²SCAN levels differed in VASP by 0.04 eV, and 40 formation energies by 0.07 (root mean squares; 3 and 5% of the gap). From each method's conduction edge, 29 levels lay on average 0.57 eV higher in r²SCAN than in the RPA with G₀W₀'s edge, and 0.40 higher in HSE06 (19 and 14% of G₀W₀'s gap). DD-PBE0's and HISS's differed from the RPA's by 2 and 5% of it (root mean squares), though their gaps are 17% wider. Where the ionised vacancy barely stays at its site, how far it settles depends on the search. ", "lab_check": "We found no measured thermodynamic level or formation energy of this defect in an amorphous film, so those and their trends with composition are unchecked. In crystalline ZnO, each method makes the vacancy deep, with no stable +1 charge, as is observed. Its filled level's depth there was 32% (1.0 eV) less than its absorption peak's energy in HSE06, which misses our bar of 0.8 eV, and 9 to 11% less in DD-PBE0 and HISS. With no bar set, 53 neutral vacancies' filled levels in amorphous InGaZnO₄ were compared with the mean optical depths of states in two sorts of transistor, which were put down to vacancies only by comparison with DFT. On average HSE06's were 17 and 31% too shallow, DD-PBE0's 36 and 13% too deep, and HISS's within 15%. HSE06's gap of amorphous InGaZnO₄ is 21% under measured ones, and DD-PBE0's and HISS's are 8 to 9% over.", "cell": {"atoms": "In24 Zn48 O84", "side_Å": 12.48, "film's_density_g/cm³": 6.17}, "site": "cell 5, site 127 (Zn4), an O that was chosen at random, apart from its cell's others", "that_O_in_the_perfect_film": {"its_metals_(and_how_many_O_each_has)": "Zn at 1.92 Å (4 O), Zn at 1.95 Å (4 O), Zn at 1.97 Å (4 O), Zn at 1.99 Å (4 O)", "Bader_charge_e": -1.28, "electron's_potential_energy_over_the_mean_at_O_eV": -0.1, "atoms_within_3.5_Å_xyz": "O 0.00 0.00 0.00; Zn -0.77 -0.49 1.69; Zn 1.17 1.57 -0.01; Zn -1.24 0.76 -1.32; Zn 0.29 -1.62 -1.11; O -1.29 -1.10 -2.19; O -0.60 1.29 2.55; O 2.17 -1.33 -1.61; O 0.04 3.13 0.34; O -2.54 1.86 -0.48; O 2.36 1.56 1.61; O 0.13 -2.16 2.43; O 2.30 1.78 -1.59; Zn 3.11 -0.22 1.42; O -0.68 1.68 -2.99"}, "cell's_gap_eV": {"r²SCAN": 0.97, "HSE06": 2.05, "DD-PBE0": 2.73, "HISS": 2.95, "HSE06, relaxed": 2.1}, "calculated_static_permittivity_in_the_correction": 14.1, "charges": [{"charge": "+2", "starting_structures": "28, of which 6 went to another place or bonding", "film's_change": {"furthest_move": "O by 1.47 Å", "move_over_0.5_Å": "2 O and 3 Zn", "bonds_broken": "2 Zn–O", "bonds_made": "4 Zn–O"}, "atoms_within_3.5_Å_xyz": "Zn -1.07 -0.42 1.66; Zn -1.24 0.91 -1.41; O -1.93 0.80 0.29; Zn 1.39 1.85 -0.07; Zn 0.30 -1.92 -1.56; O -1.26 -0.96 -2.09; O 2.14 -1.20 -1.50; O -0.45 1.23 2.57; O -0.03 3.05 0.20; O 0.04 -2.06 2.31; O 2.38 1.54 1.55; O 2.34 1.75 -1.69; Zn 3.16 -0.23 1.39", "formation_energy_eV": {"r²SCAN": 3.1, "HSE06": 3.32, "DD-PBE0": 3.94, "HISS": 4.32, "HSE06, relaxed": 3.38}, "of_which_the_images'_correction_in_r²SCAN_eV": 0.35, "a_lower_form_one_hop_away": {"hop": "the vacancy moves", "barrier_in_r²SCAN_eV": 0.62, "formation_energy_eV": {"r²SCAN": 2.23, "HSE06": 2.32, "DD-PBE0": 2.93, "HISS": 3.34, "HSE06, relaxed": 2.35}}}, {"charge": "+1", "starting_structures": "4, of which 2 gave electrons to the conduction band", "trapped_electrons": {"of_the_highest_filled_level": "Zn with 3 O has 13% (and gains 0.22 e), Zn with 3 O has 13% (and gains 0.22 e), Zn with 3 O has 12% (and gains 0.19 e)", "closest_of_those_metals": "Zn–Zn at 2.72 Å, against 2.86 in the perfect film"}, "film's_change": {"furthest_move": "O by 0.73 Å", "move_over_0.5_Å": "1 O", "bonds_broken": "1 In–O", "bonds_made": "1 Zn–O"}, "trapped_electrons'_Kohn–Sham_level_eV": {"r²SCAN": -0.24, "HSE06": -0.73, "DD-PBE0": -1.37, "HISS": -1.22, "HSE06, relaxed": -0.75}, "formation_energy_eV": {"r²SCAN": 3.81, "HSE06": 3.89, "DD-PBE0": 4.21, "HISS": 4.74, "HSE06, relaxed": 3.92}, "of_which_the_images'_correction_in_r²SCAN_eV": 0.11}, {"charge": "0", "starting_structures": "34, of which 8 gave electrons to the conduction band", "trapped_electrons": {"of_the_highest_filled_level": "Zn with 3 O has 15% (and gains 0.41 e), Zn with 3 O has 13% (and gains 0.38 e), Zn with 3 O has 12% (and gains 0.34 e)", "closest_of_those_metals": "Zn–Zn at 2.48 Å, against 2.86 in the perfect film"}, "film's_change": {"furthest_move": "O by 0.72 Å", "move_over_0.5_Å": "1 O", "bonds_broken": "1 In–O", "bonds_made": "1 Zn–O"}, "atoms_within_3.5_Å_xyz": "Zn -0.62 -0.39 1.38; Zn -1.04 0.71 -1.11; Zn 1.04 1.44 0.02; Zn 0.27 -1.86 -1.45; O -1.38 -1.00 -2.05; O -0.60 1.29 2.50; O 2.15 -1.23 -1.51; O 0.15 -2.07 2.27; O -2.51 1.83 -0.48; O 0.04 3.13 0.35; O 2.32 1.56 1.58; O 2.26 1.80 -1.52; O -0.65 1.62 -2.93; Zn 3.12 -0.20 1.41", "trapped_electrons'_Kohn–Sham_level_eV": {"r²SCAN": -0.33, "HSE06": -0.91, "DD-PBE0": -1.55, "HISS": -1.39, "HSE06, relaxed": -0.94}, "formation_energy_eV": {"r²SCAN": 3.78, "HSE06": 3.63, "DD-PBE0": 3.64, "HISS": 4.14, "HSE06, relaxed": 3.62}, "a_lower_form_one_hop_away": {"hop": "the vacancy moves", "barrier_in_r²SCAN_eV": 2.33, "formation_energy_eV": {"r²SCAN": 3.67, "HSE06": 3.42, "DD-PBE0": 3.43, "HISS": 3.88, "HSE06, relaxed": 3.42}}}], "level_(+2/0)_from_the_conduction_edge_eV": {"r²SCAN": 0.34, "HSE06": 0.15, "DD-PBE0": -0.15, "HISS": -0.09, "HSE06, relaxed": 0.12}, "that_level_with_the_lower_forms_one_hop_away_eV": {"r²SCAN": 0.72, "HSE06": 0.55, "DD-PBE0": 0.25, "HISS": 0.27, "HSE06, relaxed": 0.53}, "stable_charge_at_the_conduction_edge,_before_any_hop": {"r²SCAN": "+2", "HSE06": "+2", "DD-PBE0": "0", "HISS": "0", "HSE06, relaxed": "+2"}, "those_methods_agree_on_it": false, "levels_with_every_charge_at_the_chosen_site_eV": {"(+2/+1)": {"r²SCAN": 0.71, "HSE06": 0.57, "DD-PBE0": 0.28, "HISS": 0.42, "HSE06, relaxed": 0.54}, "(+1/0)": {"r²SCAN": -0.03, "HSE06": -0.26, "DD-PBE0": -0.57, "HISS": -0.6, "HSE06, relaxed": -0.29}}, "correlation_energy_U_there,_the_second_electron's_level_less_the_first's_eV": {"r²SCAN": -0.73, "HSE06": -0.84, "DD-PBE0": -0.85, "HISS": -1.02, "HSE06, relaxed": -0.83}, "notes": ["At charge +2, the film doesn't go back once the defect is undone, but in r²SCAN stays 0.44 eV over where it began.", "At charge +1, in r²SCAN, the highest filled level lies over the conduction edge or within 0.6 eV of it, so in a larger cell the band may take its electrons.", "In DD-PBE0 and HISS, the other charge is the stable one after that hop."], "note_on_the_runs": "A run of rough relaxations has up to four, with the time of all and the steps of the longest.", "run_times": ["rough r²SCAN relaxations of a search, in our DFT code, 25 runs (155 to 156 atoms): 42 to 432 s each on 8 vCPUs (AMD EPYC).", "relaxations with a learned potential, and not DFT, 2 runs (155 atoms): 5 to 8 s each on one shared H100.", "rough r²SCAN relaxations of a search, in our DFT code, 11 runs (155 to 156 atoms): 82 to 1,206 s each on 4 vCPUs (AMD EPYC, Intel Xeon).", "r²SCAN relaxation and single point, in our DFT code, 4 runs (155 to 156 atoms): 126 to 360 s each on 8 vCPUs (AMD EPYC).", "single points in HSE06, DD-PBE0, HISS, with the search for lower states, in our DFT code, 3 runs (155 atoms): 40 to 136 s each on one H100.", "HSE06 relaxation and single point, in our DFT code, 3 runs (155 atoms): 20 to 44 s each on one H100.", "the molecule O₂ in each method, in our DFT code (2 atoms): 65 s on one H200.", "r²SCAN force constants by finite differences, in our DFT code (156 atoms): 437 s on 8 vCPUs (Intel Xeon).", "r²SCAN relaxation and single point, in our DFT code (156 atoms): 11 s on one H200.", "single points in HSE06, DD-PBE0, HISS, with the search for lower states, in our DFT code (156 atoms): 35 s on one H200.", "HSE06 relaxation and single point, in our DFT code (156 atoms): 19 s on one H200.", "single points in r²SCAN, HSE06, DD-PBE0, HISS, with the search for lower states, in our DFT code (156 atoms): 94 s on one H200.", "single points in HSE06, with the search for lower states, in our DFT code (156 atoms): 32 s on one H200."]}